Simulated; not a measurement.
{"formula": "CsLu7Se11", "space_group": "Cmce", "property": "relaxed structure and ground state", "method": {"name": "revPBE+D3", "program": "dft", "in_general": "The crystal is relaxed with density functional theory in a plane-wave PAW code, using revPBE+D3, with spin. That is revPBE, a GGA functional, with the D3(BJ) correction for dispersion forces. DFT starts from a learned potential's guess (PET-MAD or PET-OMat) where that lies near the starting structure, and from the starting structure too where the guess goes far. A few collinear magnetic orders are tried wherever a moment survives, and the relaxation keeps the starting symmetry unless such an order lowers it. All this is at 0 K, for perfectly ordered crystals, without zero-point energy, spin–orbit coupling or a Hubbard U."}, "values": {"volume_Å3_per_atom": 27.45, "density_g_per_cm3": 7.09, "formation_energy_eV_per_atom": -1.808, "band_gap_eV": 1.36, "least_direct_gap_eV": 1.47, "magnetic_order": "none"}, "structure": {"cell": {"a": 15.706, "b": 13.737, "c": 19.337}, "sites": [["Cs", "8f", 0, 0.0855, 0.0932], ["Lu", "8c", 0.25, 0.25, 0], ["Lu", "8d", 0.374, 0, 0], ["Lu", "8f", 0, 0.0934, 0.6752], ["Lu", "16g", 0.1263, 0.1737, 0.3292], ["Lu", "16g", 0.2465, 0.0831, 0.8405], ["Se", "8e", 0.25, 0.2577, 0.25], ["Se", "8f", 0, 0.0782, 0.4126], ["Se", "8f", 0, 0.2375, 0.2452], ["Se", "16g", 0.1227, 0.1659, 0.5817], ["Se", "16g", 0.1238, 0.1694, 0.9181], ["Se", "16g", 0.1282, 0.0006, 0.748], ["Se", "16g", 0.2497, 0.0855, 0.4169]], "relaxed_in": "revPBE+D3", "starting_structure": "a measured one from the Crystallography Open Database", "before_relaxation": {"space_group": "Cmce", "cell": {"a": 15.849, "b": 13.858, "c": 19.509}, "sites": [["Cs", "8f", 0, 0.0869, 0.0931], ["Lu", "8c", 0.25, 0.25, 0], ["Lu", "8d", 0.3752, 0, 0], ["Lu", "8f", 0, 0.0953, 0.6754], ["Lu", "16g", 0.1266, 0.1742, 0.3281], ["Lu", "16g", 0.2456, 0.0816, 0.8405], ["Se", "8e", 0.25, 0.2606, 0.25], ["Se", "8f", 0, 0.0756, 0.4104], ["Se", "8f", 0, 0.237, 0.2459], ["Se", "16g", 0.1244, 0.1634, 0.5818], ["Se", "16g", 0.1264, 0.1703, 0.9175], ["Se", "16g", 0.1288, 0.0015, 0.7468], ["Se", "16g", 0.2468, 0.0861, 0.417]]}}, "measured": ["Measured at an unlisted temperature: a = 15.849 Å, b = 13.858 Å and c = 19.509 Å (Lin et al., Inorganic Chemistry, 2012; COD 4328907). The relaxed volume is 2.6% smaller. In the measured cell, the relaxed fractional coordinates put every atom within 0.06 Å of its measured place."], "notes_on_the_results": {"notes": ["Relaxed CsLu₇Se₁₁: space group Cmce, 76 atoms in the primitive cell, 27.45 Å³ per atom, 7.09 g/cm³", "Neighbours: Cs has 11 Se at 3.60 to 4.07 Å. Lu1, Lu2, Lu3 and Lu4 have 6 Se at 2.69 to 2.90 Å [LuSe₆ octahedron, angles 85 to 98°]. Lu5 has 6 Se at 2.72 to 2.84 Å and 1 Lu at 3.50 Å [LuSe₆ octahedron, angles 85 to 95°]. Se1 has 4 Lu (2 at 2.73 and 2 at 2.80 Å). Se2 has 5 Lu (2 at 2.82, 2 at 2.87 and 1 at 2.90 Å). Se3 has 3 Lu (1 at 2.69 and 2 at 2.71 Å) and 1 Cs at 3.60 Å. Se4 and Se6 have 4 Lu at 2.77 to 2.84 Å and 1 Cs at 3.86 to 3.93 Å. Se5 has 3 Lu (1 at 2.72, 1 at 2.76 and 1 at 2.77 Å) and 2 Cs at 4.01 and 4.07 Å. Se7 has 4 Lu at 2.75 to 2.85 Å and 1 Cs at 3.94 Å.", "Formation energy: −1.808 eV per atom, from bcc Cs (space group Im-3m), hcp Lu (space group P6_3/mmc) and trigonal Se (space group P3_121).", "Magnetism: no moments survive from a start with parallel spins.", "Band gap (revPBE+D3): 1.36 eV, indirect, from Γ to the zone-boundary point k = (1, 0, 0). The least direct gap is 1.47 eV, at Γ. Here k is in the reciprocal axes of the conventional cell."]}, "run_times": {"this_calculation": ["The learned potential PET-MAD, first guess at the structure, which DFT may not use (76 atoms): 16 s on 4 vCPUs (AMD EPYC).", "revPBE+D3 single point, 2 runs (76 atoms): 63 s (18 k-points) and 83 s (8 k-points, spin-polarised) on 16 vCPUs (Intel Xeon).", "revPBE+D3 relaxation (76 atoms, 8 k-points, 5 steps): 1.9 min on 16 vCPUs (Intel Xeon).", "revPBE+D3 single point with band energies, 2 runs (76 atoms, 8 k-points): 45 s (bands at 8 k-points) and 60 s (bands at 12 k-points) on 16 vCPUs (AMD EPYC).", "s-dftd3, D3 dispersion energies at several volumes (76 atoms): 1 s on 4 vCPUs (Intel Xeon).", "Together these used 99 vCPU-minutes."]}}